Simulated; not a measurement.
{"series": "RhCl(CO)2* → Rh(CO)2* + Cl* on Rh(111)", "what_changes": "the layer that covers the face", "about": "These values are gathered from the members' own records, and the series may have further members that aren't given here. A pair of members is compared in the methods that have both. The methods disagree on it if two put it in opposite orders, each by more than any stated margin, and it's otherwise too close to tell if one is within that margin. Signs are counted likewise. A percentage is null where the mean size is within the margin. Agreement between methods doesn't show that they're right.", "quantities": [{"quantity": "the top above the free molecule, in eV", "methods_and_checks": ["Plane-wave PAW DFT. rev-vdW-DF2 made the structures and vibrations, from starts that learned potentials proposed, and r²SCAN+rVV10, optB88-vdW and RPBE are single points on those structures. optB88-vdW is close kin to rev-vdW-DF2, so their agreement shows little. RPBE has no dispersion, so it binds large fragments too weakly, to the slab and to each other. A star marks what is adsorbed. Energies are electronic, with no zero-point energy unless they say so. PET-MAD ran with D3 dispersion. A covered cell keeps its whole layer, and no barrier to getting through that is counted. Against 15 barriers of small molecules on Ru, Rh, Ir and NiAl, derived from measurements (three are those of functionals that match molecular beams, one of them RPBE), the mean absolute error was 0.41 eV (46% of the mean size) in rev-vdW-DF2, 0.50 (55%) in r²SCAN+rVV10, 0.35 (39%) in optB88-vdW and 0.16 (18%) in RPBE. On average rev-vdW-DF2 put the 7 from the gas 0.56 eV (77%) too low, the 5 splittings on the surface 0.29 eV (31%) too low and the 3 recombinations 0.28 eV (22%) too high. In rev-vdW-DF2, 29 differences between them of over 0.2 eV (0.87 on average) were 58% off, and 86% had the right sign. So rev-vdW-DF2 missed our pass mark (0.2 eV and 25%, with differences under 50% off and 85% right in sign). RPBE met it. Trends between faces are barely tested. No measured case had a halogen, a precursor or a large ligand, or was on Mo or a silicide. That check is of clean faces. Among spectators only two values were checked, water's binding among O on Ru and CO's barrier to burning among O on Rh (with 0.44 of a layer, against the measured 0.5), and the mean absolute error was 0.18 eV (20% of the mean size) in rev-vdW-DF2, 0.33 (37%) in r²SCAN+rVV10, 0.18 (21%) in optB88-vdW and 0.27 (30%) in RPBE. These are too few for a pass."], "members": [{"member": "none", "rev-vdW-DF2": -3.34, "r²SCAN+rVV10": -3.88, "optB88-vdW": -3.3, "RPBE": -1.73}, {"member": "Cl*, 3 in the cell, or 3.0 a nm²", "rev-vdW-DF2": -3.0, "r²SCAN+rVV10": -3.48, "optB88-vdW": -3.0, "RPBE": -1.23}, {"member": "NH*, 4 in the cell, or 4.0 a nm²", "rev-vdW-DF2": -2.88, "r²SCAN+rVV10": -3.32, "optB88-vdW": -2.91, "RPBE": -1.3}, {"member": "C2H5*, 5 in the cell, or 5.0 a nm²", "note": "Its own record lists doubts.", "rev-vdW-DF2": -2.2, "r²SCAN+rVV10": -2.69, "optB88-vdW": -2.08}, {"member": "CH3*, 6 in the cell, or 6.0 a nm²", "note": "Its own record lists doubts. ", "rev-vdW-DF2": -2.59, "r²SCAN+rVV10": -2.96, "optB88-vdW": -2.76, "RPBE": -0.65}, {"member": "Cl*, 6 in the cell, or 6.0 a nm²", "note": "On the lowest proposed path DFT found no saddle, and its products relaxed straight back to the reactants. The path may rise further, so the barrier is a lower bound for it. Its own record lists doubts.", "r²SCAN+rVV10": -0.22, "optB88-vdW": -0.25, "RPBE": 1.57}, {"member": "H*, 6 in the cell, or 6.0 a nm²", "rev-vdW-DF2": -3.34, "r²SCAN+rVV10": -3.91, "optB88-vdW": -3.25, "RPBE": -1.46}, {"member": "NH*, 6 in the cell, or 6.0 a nm²", "note": "Its own record lists doubts.", "rev-vdW-DF2": -2.46, "r²SCAN+rVV10": -2.86, "optB88-vdW": -2.52, "RPBE": -0.95}, {"member": "O*, 6 in the cell, or 6.0 a nm²", "note": "Its own record lists doubts. ", "rev-vdW-DF2": -1.83, "r²SCAN+rVV10": -2.25, "optB88-vdW": -1.88, "RPBE": -0.26}, {"member": "CO*, 8 in the cell, or 7.9 a nm²", "note": "Its own record lists doubts. ", "rev-vdW-DF2": -1.76, "r²SCAN+rVV10": -2.31, "optB88-vdW": -1.99, "RPBE": 0.29}, {"member": "O*, 10 in the cell, or 9.9 a nm²", "note": "Its own record lists doubts. ", "rev-vdW-DF2": -1.26, "r²SCAN+rVV10": -1.7, "optB88-vdW": -1.37, "RPBE": 0.29}, {"member": "Si*, 10 in the cell, or 9.9 a nm²", "note": "On the lowest proposed path DFT found no saddle, and its start relaxed straight to the products. Its own record lists doubts.", "r²SCAN+rVV10": -3.93, "RPBE": -2.32}, {"member": "Al*, 12 in the cell, or 11.9 a nm²", "note": "Its own record lists doubts.", "rev-vdW-DF2": -4.07, "r²SCAN+rVV10": -4.39, "optB88-vdW": -4.17, "RPBE": -3.05}, {"member": "H*, 12 in the cell, or 11.9 a nm²", "rev-vdW-DF2": -2.45, "r²SCAN+rVV10": -2.82, "optB88-vdW": -2.46, "RPBE": -1.04}, {"member": "Zn*, 16 in the cell, or 15.9 a nm²", "note": "Its own record lists doubts.", "rev-vdW-DF2": -2.12, "r²SCAN+rVV10": -2.52, "optB88-vdW": -2.22, "RPBE": -0.94}, {"member": "B*, 24 in the cell, or 23.8 a nm²", "note": "Its own record lists doubts. ", "r²SCAN+rVV10": -3.9, "optB88-vdW": -3.72, "RPBE": -2.65}]}]}